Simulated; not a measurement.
{"formula": "Tl4GeBr6", "space_group": "P4/mnc", "property": "relaxed structure and formation energy", "method": {"name": "r²SCAN+rVV10", "program": "our DFT code"}, "notes": ["A learned potential took the relaxation's first steps, and DFT finished it. No distortion of lower symmetry was looked for, except any that an order of spins or orbitals brings, so the crystal may be unstable against one.", "The values with spin–orbit coupling rest on a further run, with no atom moved. All the others leave it out. In our tests on six compounds, our DFT code and VASP differed by 0.01 eV per atom on average in the coupling's effect on the formation energy.", "The hull is built from a list of measured and predicted phases of these elements, in the same method. Most of those were relaxed by a learned potential and then loosely by DFT, which in a few left the potential's cell as it was.", "Without spin–orbit coupling, which lowers free atoms of Tl, Pb, Bi and Po, the cohesive energy is too high.", "A label such as Br1 counts that element's sites, in the structure's order.", "The formation energy is relative to hcp Tl, diamond Ge and solid Br₂.", "Our list of phases has no other structure of this formula, so none was compared.", "Without spin–orbit coupling, the gap in r²SCAN+rVV10 of a halide of Tl or Pb is typically about 10% too narrow.", "With spin–orbit coupling a gap in r²SCAN+rVV10 is usually too narrow, so it needn't be nearer the real one than the gap without."], "structure": {"cell": {"a": 8.55, "c": 9.365}, "sites": [["Tl", "8g", 0.1481, 0.6481, 0.25], ["Ge", "2a", 0, 0, 0], ["Br", "4e", 0, 0, 0.296], ["Br", "8h", 0.1378, 0.3038, 0]], "relaxed_in": "r²SCAN+rVV10", "before_relaxation": {"source": "a calculated one from the Alexandria database", "space_group": "P4/mnc", "cell": {"a": 8.888, "c": 9.613}, "sites": [["Tl", "8g", 0.1598, 0.6598, 0.25], ["Ge", "2a", 0, 0, 0], ["Br", "4e", 0, 0, 0.292], ["Br", "8h", 0.1255, 0.2981, 0]]}}, "values": {"formation_energy_eV_per_atom": -0.859, "energy_above_hull_meV_per_atom": 3, "cohesive_energy_eV_per_atom": 2.89, "band_gap_eV": 2.31, "gap_is_direct": false, "least_direct_gap_eV": 2.6, "density_g_per_cm3": 6.64, "volume_Å3_per_atom": 31.12, "magnetic_order": "none", "formation_energy_with_spin_orbit_eV_per_atom": -0.796, "band_gap_with_spin_orbit_eV": 2.06, "least_direct_gap_with_spin_orbit_eV": 2.38, "dimensions_of_bonding": 3, "is_polar": false, "nearest_neighbours_Å": {"Ge–Br": 2.77, "Tl–Br": 3.26}, "neighbours": {"Tl": "8 Br at 3.26 to 3.76 Å and 1 Tl at 3.58 Å", "Ge": "6 Br (2 at 2.77 and 4 at 2.85 Å) [GeBr₆ octahedron]", "Br1": "1 Ge at 2.77 Å and 4 Tl at 3.29 Å", "Br2": "1 Ge at 2.85 Å and 6 Tl (2 at 3.26, 2 at 3.41 and 2 at 3.76 Å)"}, "lowest_mixture_of_other_formulas": [{"formula": "TlBr", "space_group": "Pm-3m", "share_of_atoms": 0.545, "formation_energy_eV_per_atom": -0.954, "structure_is_from": "the Materials Project"}, {"formula": "TlGeBr3", "space_group": "P2_12_12_1", "share_of_atoms": 0.455, "formation_energy_eV_per_atom": -0.75, "structure_is_by_analogy": true}], "energy_above_that_mixture_meV_per_atom": 3}, "notes_on_the_results": {"notes": ["Through its 8 Br, Tl shares faces with 7 Tl and 2 Ge, edges with 2 Tl, and corners with 10 Tl and 2 Ge. Through its 6 Br, Ge shares faces with 8 Tl, and corners with 8 Tl.", "The relaxed crystal is itself among the listed phases, one from Alexandria.", "No moments survive from a start with parallel spins.", "The band gap is indirect, from R to Γ. The least direct gap lies at a point near k = (0.13, 0.07, 0). Here k is in the reciprocal axes of the conventional cell."], "on_the_method": {"known_error": "On compounds with a large volume per atom in our tests, it missed measured formation enthalpies by 0.06 eV per atom and volumes by 1.7% on average. Its competing phases and elements may have used any of our builds. Put on one zero, their energies agreed within 0.13 meV per atom in nine of ten, but about one magnetic run in fifty ended in another state."}}, "run_times": {"relaxation_and_ground_state": ["The learned potential PET-MAD, first guess at the structure, which DFT may not use (22 atoms): 9 s on 4 vCPUs (AMD EPYC).", "Our DFT code, r²SCAN+rVV10 single point (22 atoms, 3×3×3 k-mesh, spin-polarised): 16 s on 16 vCPUs (Intel Xeon).", "Our DFT code, r²SCAN+rVV10 single point (22 atoms, 3×3×3 k-mesh): 15 s on 4 vCPUs (Intel Xeon).", "Our DFT code, r²SCAN+rVV10 relaxation, 2 runs (22 atoms): 11 s (54 k-points, 2 steps) and 14 s (3×3×3 k-mesh, 7 steps) on 16 vCPUs (Intel Xeon).", "Our DFT code, r²SCAN+rVV10 single point with band energies, 5 runs (22 atoms, 3×3×3 k-mesh): from 12 s (bands at 27 k-points) to 28 s (bands at 43 k-points) on 16 vCPUs (Intel Xeon), summing to 95 s.", "Our DFT code, r²SCAN+rVV10+SOC single point with band energies, 2 runs (22 atoms, 3×3×3 k-mesh): 19 s (with a search for the band edges over many further k-points) and 22 s (bands at 12 k-points) on 16 vCPUs (Intel Xeon).", "Together these used 49 vCPU-minutes."]}}